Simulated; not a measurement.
{"material": "amorphous SiO₂/largely crystalline HfO₂ with an oxide layer of 75% Nb and 25% Mg", "family": "dipole layers between amorphous silica and largely crystalline hafnia", "design": {"dopant": "Mg", "codopant": "Nb", "share": 75}, "added_cations_1e14_per_cm2": {"Mg": 1.81, "Nb": 5.44}, "method": "Learned potentials made this structure. NEP89 quenched the two films, and PET-MAD relaxed them, and then, with every mass set to 25 u, melted the middle of the stack at 5000 K, held it at 3200 K for 4.5 ps, cooled it to 1400 K in 9 ps and then to 100 K, and relaxed it. r²SCAN at 500 eV (PAW, Γ point, dipole correction) then relaxed it for up to 12 steps, towards 0.12 eV/Å. Atoms tagged 0 stayed where the potentials put them, and those tagged 2 moved as one body. The undoped stacks' and crystalline oxides' values were calculated beforehand in the DFT code, with the same PAW files. A threshold shift is the vacuum step of a blank, which is the same stack with a layer of HfO₂, less this stack's.", "check_against_measurements": "This method missed its check: for six elements, differences between mean shifts were 0.32 V off, where 0.25 was allowed and predicting no change gives 0.44. That supports a large change's direction, and not its size. The other quantities are unchecked. No measured shift was compared for Nb.", "limits": "There is no silicon channel, gate metal or fixed charge, and the layer was put at the interface by hand. The potentials have no explicit long-range electrostatics. PET-MAD's energies favour large dipoles more than r²SCAN's do, so it probably exaggerates differences between layers. The slab's free faces can set its gap. The melt's height is fixed by an assumed volume for each oxide, which the added thickness mostly repeats.", "note": "This is one small glass. Its step scatters from glass to glass by 0.6 to 1.2 V, depending on the layer, so only the mean of many is a prediction. A state's shares are as the DFT code divides it among the atoms, and another division would give other shares.", "zero_of_the_shifts": "The blank only adds HfO₂ to HfO₂, which should shift nothing, yet its vacuum step lies 0.26 ± 0.05 V from that of the stack with no layer, for an unknown cause. So the zero of these shifts is unsure by about that much, and those from the blank were mostly more negative than the measured ones. This layer's mean shift is negative from the blank and positive from the stack with no layer, so the calculation doesn't show which way it moves a threshold.", "threshold_shift_of_all_cells_V": {"mean": -0.23, "standard_error": 0.07, "cells": 128, "mean_from_the_stack_with_no_layer": 0.035}, "r2SCAN": {"vacuum_step_hafnia_less_silica_eV": -1.377, "slab_gap_eV": 3.185, "highest_filled_state_shares": {"O": 0.95, "Si": 0.0, "Hf": 0.0, "Nb": 0.04, "Mg": 0.01}, "lowest_empty_state_shares": {"O": 0.29, "Si": 0.0, "Hf": 0.04, "Nb": 0.67, "Mg": 0.0}, "threshold_shift_V": 0.206, "largest_force_left_eV_per_angstrom": 0.104, "dopants": {"Mg": {"effective_coordination_number": 3.98, "oxygen_bond_angstrom": 2.022, "share_of_its_oxygens_on_Si": 0.0, "share_of_its_oxygens_on_Hf": 0.25}, "Nb": {"effective_coordination_number": 3.86, "oxygen_bond_angstrom": 1.884, "share_of_its_oxygens_on_Si": 0.0, "share_of_its_oxygens_on_Hf": 0.52}}, "Si_O_Si_bridges": 48, "oxygens_on_one_Si": 0, "O_O_bonds": 0}, "structure_from_the_learned_potentials": {"cell_angstrom": [10.5, 10.5, 29.0], "elements": "O O O O O Si Si O O O O O O O Si O O Si O O O Si Si Si Si O O Si O O O Si O Si O O O O O O O Si O O O Si O Si O O Si Si O O Si O Si O O Si Si O O O Si O Si O O Si O Si Hf Hf Hf Hf Hf O O O O Hf O O Hf O Hf Hf Hf O O O O Hf O Hf O O O O O O O O O O O O O O O Hf Hf O Hf O Hf O O O Hf O Hf O O O O Hf O Hf O Hf Hf Hf O O O O O O O O O Hf Nb O O Nb O Nb Nb Nb O O O O Mg Mg O Nb O O O O O O O O O", "tags": "1110111100111110000111101000101100000110110110000100000100101100011000012121212121222121221112221112222122112112122122121111221111112122122122111111111111111111111111111", "positions_angstrom": [[2.831, 8.58, 12.449], [2.341, 7.461, 10.125], [2.154, 4.636, 9.873], [6.349, 4.383, 5.583], [7.072, 8.946, 9.174], [3.08, 7.241, 11.549], [1.826, 4.507, 11.458], [4.667, 7.101, 11.286], [3.03, 7.819, 5.935], [0.044, 4.913, 8.313], [10.35, 0.292, 9.762], [8.01, 3.444, 11.975], [5.9, 1.189, 15.278], [5.373, 2.659, 12.109], [2.403, 10.046, 11.834], [4.617, 9.996, 6.103], [5.6, 1.878, 5.589], [1.66, 4.864, 8.369], [2.139, 3.711, 7.337], [2.299, 5.927, 12.203], [7.36, 7.5, 11.288], [6.52, 3.506, 11.3], [2.452, 8.787, 9.203], [7.954, 4.515, 5.847], [6.106, 6.563, 10.766], [3.749, 8.804, 8.284], [10.024, 2.492, 7.269], [2.183, 3.877, 5.716], [6.515, 2.909, 9.781], [4.959, 3.397, 7.662], [0.808, 10.168, 12.166], [9.495, 3.201, 11.316], [3.728, 3.622, 5.286], [8.817, 10.15, 5.983], [9.662, 0.844, 5.251], [1.021, 2.878, 5.121], [1.15, 9.013, 8.282], [3.393, 0.784, 12.17], [6.26, 6.511, 9.14], [2.187, 6.271, 7.774], [0.226, 4.224, 11.683], [3.891, 2.194, 11.552], [5.723, 0.973, 8.062], [9.505, 8.344, 9.664], [2.575, 10.013, 10.224], [6.803, 7.678, 8.134], [1.872, 5.429, 5.308], [10.202, 9.527, 8.766], [5.679, 7.827, 6.965], [3.038, 1.227, 14.712], [5.149, 3.364, 6.034], [10.038, 2.383, 5.641], [9.385, 9.998, 7.484], [8.171, 4.303, 7.462], [5.798, 0.552, 6.48], [4.07, 2.122, 9.912], [9.48, 3.697, 8.21], [8.848, 3.365, 5.101], [9.882, 1.748, 11.855], [4.233, 8.568, 6.77], [8.103, 8.687, 10.45], [9.258, 3.192, 9.715], [7.244, 10.468, 6.1], [8.555, 5.945, 5.33], [9.135, 7.288, 6.05], [2.761, 3.295, 11.958], [5.298, 2.336, 8.857], [8.223, 7.359, 7.409], [0.26, 7.228, 6.227], [1.817, 6.752, 6.263], [8.934, 8.699, 5.248], [10.018, 0.239, 11.354], [0.832, 1.283, 23.463], [4.976, 4.74, 19.711], [3.427, 3.033, 22.378], [10.22, 8.257, 19.795], [8.675, 6.533, 22.355], [0.648, 5.382, 17.777], [2.31, 4.782, 22.082], [5.58, 6.405, 16.524], [7.556, 4.784, 22.07], [2.496, 2.916, 18.31], [4.798, 3.037, 23.852], [7.24, 10.027, 23.888], [6.092, 1.281, 23.474], [8.908, 10.019, 20.077], [3.428, 6.535, 22.375], [7.669, 3.031, 18.533], [8.673, 10.033, 22.354], [1.984, 3.03, 23.899], [0.289, 7.736, 15.191], [0.933, 3.256, 19.638], [6.22, 6.471, 19.614], [6.092, 4.783, 23.472], [10.042, 3.032, 23.83], [0.836, 4.78, 23.465], [3.651, 3.017, 20.108], [0.961, 9.965, 20.048], [8.946, 8.106, 18.129], [4.837, 1.289, 21.893], [4.838, 8.283, 21.891], [7.241, 6.533, 23.886], [1.983, 6.533, 23.892], [3.714, 10.096, 20.253], [7.556, 8.282, 22.067], [10.084, 1.286, 21.873], [6.196, 4.463, 17.928], [8.952, 2.983, 20.204], [10.085, 8.287, 21.875], [8.671, 4.882, 18.464], [1.365, 1.173, 18.326], [6.094, 8.28, 23.47], [7.261, 6.432, 17.752], [7.24, 3.034, 23.888], [0.836, 8.284, 23.463], [3.719, 6.443, 20.255], [3.425, 10.036, 22.374], [4.796, 10.036, 23.846], [1.009, 6.604, 19.967], [1.982, 10.033, 23.896], [2.515, 10.025, 18.63], [9.007, 6.612, 20.325], [5.183, 1.255, 19.792], [2.825, 7.078, 16.402], [10.043, 6.534, 23.829], [4.796, 6.534, 23.851], [0.661, 10.398, 16.096], [5.173, 8.198, 19.821], [3.64, 8.187, 18.535], [2.36, 6.574, 18.465], [8.55, 6.08, 16.227], [10.193, 4.954, 19.776], [8.674, 3.034, 22.355], [10.434, 1.329, 19.792], [2.309, 1.285, 22.08], [10.085, 4.781, 21.877], [8.591, 9.894, 11.459], [2.312, 8.286, 22.082], [4.835, 4.788, 21.892], [6.594, 1.252, 18.209], [10.04, 10.039, 23.828], [7.556, 1.282, 22.077], [3.856, 3.046, 16.599], [7.687, 9.997, 18.356], [4.214, 1.151, 15.957], [6.233, 9.941, 19.934], [6.206, 3.046, 20.031], [4.824, 4.629, 15.901], [3.806, 1.25, 18.272], [9.877, 4.727, 16.408], [9.967, 1.431, 16.26], [4.454, 8.097, 16.304], [0.594, 2.904, 16.65], [6.126, 3.975, 14.878], [9.154, 1.333, 18.193], [8.688, 10.002, 16.478], [7.352, 2.441, 14.893], [1.844, 6.275, 14.795], [6.293, 8.457, 17.812], [10.251, 8.787, 16.509], [9.185, 1.614, 14.675], [6.159, 5.066, 11.323], [0.323, 5.019, 14.936], [3.422, 4.867, 18.26], [4.771, 8.371, 14.647], [1.043, 8.429, 18.018], [3.685, 9.864, 16.726], [3.569, 5.204, 14.765], [8.485, 3.194, 16.501]]}, "structure_after_r2SCAN": {"cell_angstrom": [10.5, 10.5, 29.0], "elements": "O O O O O Si Si O O O O O O O Si O O Si O O O Si Si Si Si O O Si O O O Si O Si O O O O O O O Si O O O Si O Si O O Si Si O O Si O Si O O Si Si O O O Si O Si O O Si O Si Hf Hf Hf Hf Hf O O O O Hf O O Hf O Hf Hf Hf O O O O Hf O Hf O O O O O O O O O O O O O O O Hf Hf O Hf O Hf O O O Hf O Hf O O O O Hf O Hf O Hf Hf Hf O O O O O O O O O Hf Nb O O Nb O Nb Nb Nb O O O O Mg Mg O Nb O O O O O O O O O", "tags": "1110111100111110000111101000101100000110110110000100000100101100011000012121212121222121221112221112222122112112122122121111221111112122122122111111111111111111111111111", "positions_angstrom": [[2.882, 8.585, 12.44], [2.338, 7.464, 10.128], [2.159, 4.645, 9.875], [6.349, 4.383, 5.583], [7.069, 8.945, 9.174], [3.109, 7.247, 11.531], [1.844, 4.513, 11.461], [4.688, 7.098, 11.258], [3.03, 7.819, 5.935], [0.044, 4.913, 8.313], [10.36, 0.29, 9.76], [8.036, 3.422, 11.966], [6.492, 1.049, 15.308], [5.379, 2.655, 12.106], [2.411, 10.041, 11.828], [4.617, 9.996, 6.103], [5.6, 1.878, 5.589], [1.66, 4.864, 8.369], [2.139, 3.711, 7.337], [2.367, 5.922, 12.21], [7.374, 7.495, 11.281], [6.534, 3.493, 11.308], [2.45, 8.788, 9.2], [7.954, 4.515, 5.847], [6.13, 6.551, 10.76], [3.749, 8.804, 8.284], [10.024, 2.492, 7.269], [2.183, 3.877, 5.716], [6.52, 2.905, 9.784], [4.959, 3.397, 7.662], [0.812, 10.133, 12.159], [9.52, 3.196, 11.304], [3.728, 3.622, 5.286], [8.817, 10.15, 5.983], [9.662, 0.844, 5.251], [1.021, 2.878, 5.121], [1.15, 9.013, 8.282], [3.366, 0.798, 12.16], [6.273, 6.502, 9.135], [2.187, 6.271, 7.774], [0.243, 4.228, 11.681], [3.899, 2.197, 11.552], [5.723, 0.973, 8.062], [9.506, 8.344, 9.663], [2.58, 10.01, 10.22], [6.803, 7.678, 8.134], [1.872, 5.429, 5.308], [10.202, 9.527, 8.766], [5.679, 7.827, 6.965], [3.666, 1.169, 14.685], [5.149, 3.364, 6.034], [10.038, 2.383, 5.641], [9.385, 9.998, 7.484], [8.171, 4.303, 7.462], [5.798, 0.552, 6.48], [4.071, 2.125, 9.912], [9.48, 3.697, 8.21], [8.848, 3.365, 5.101], [9.915, 1.744, 11.844], [4.233, 8.568, 6.77], [8.105, 8.69, 10.449], [9.274, 3.18, 9.71], [7.244, 10.468, 6.1], [8.555, 5.945, 5.33], [9.135, 7.288, 6.05], [2.776, 3.304, 11.962], [5.301, 2.338, 8.859], [8.223, 7.359, 7.409], [0.26, 7.228, 6.227], [1.817, 6.752, 6.263], [8.934, 8.699, 5.248], [10.03, 0.23, 11.351], [1.44, 1.188, 23.444], [5.588, 4.664, 19.693], [4.035, 2.938, 22.359], [10.813, 8.167, 19.775], [9.283, 6.438, 22.335], [1.224, 5.289, 17.759], [2.918, 4.687, 22.063], [6.138, 6.315, 16.474], [8.163, 4.689, 22.051], [3.124, 2.817, 18.34], [5.406, 2.942, 23.832], [7.848, 9.932, 23.869], [6.7, 1.186, 23.455], [9.501, 9.923, 20.062], [4.036, 6.44, 22.356], [8.255, 2.935, 18.517], [9.281, 9.938, 22.334], [2.592, 2.936, 23.88], [0.855, 7.642, 15.169], [1.53, 3.172, 19.626], [6.816, 6.381, 19.595], [6.7, 4.688, 23.452], [10.65, 2.938, 23.81], [1.444, 4.686, 23.446], [4.25, 2.914, 20.096], [1.556, 9.879, 20.024], [9.538, 8.033, 18.106], [5.445, 1.194, 21.873], [5.445, 8.188, 21.872], [7.849, 6.438, 23.866], [2.59, 6.438, 23.872], [4.314, 9.996, 20.231], [8.164, 8.187, 22.048], [10.692, 1.191, 21.854], [6.774, 4.384, 17.906], [9.549, 2.882, 20.185], [10.693, 8.192, 21.856], [9.26, 4.777, 18.441], [1.975, 1.1, 18.307], [6.702, 8.185, 23.45], [7.816, 6.325, 17.702], [7.848, 2.939, 23.868], [1.444, 8.189, 23.443], [4.319, 6.355, 20.233], [4.033, 9.941, 22.355], [5.404, 9.941, 23.827], [1.603, 6.515, 19.944], [2.589, 9.939, 23.876], [3.099, 9.932, 18.613], [9.603, 6.521, 20.299], [5.789, 1.15, 19.778], [3.379, 6.954, 16.395], [10.651, 6.439, 23.81], [5.404, 6.44, 23.832], [1.232, 10.308, 16.069], [5.756, 8.104, 19.794], [4.221, 8.096, 18.507], [2.947, 6.476, 18.442], [9.106, 5.976, 16.208], [10.786, 4.868, 19.749], [9.281, 2.939, 22.336], [11.029, 1.252, 19.765], [2.917, 1.19, 22.06], [10.692, 4.686, 21.858], [8.598, 9.898, 11.455], [2.919, 8.192, 22.062], [5.443, 4.693, 21.873], [7.184, 1.153, 18.206], [10.648, 9.944, 23.809], [8.164, 1.188, 22.057], [4.401, 2.948, 16.596], [8.277, 9.898, 18.346], [4.795, 1.051, 15.964], [6.833, 9.836, 19.92], [6.796, 2.96, 20.011], [5.326, 4.553, 15.872], [4.422, 1.138, 18.255], [10.437, 4.611, 16.4], [10.495, 1.318, 16.221], [5.002, 8.001, 16.266], [1.085, 2.806, 16.623], [6.619, 3.866, 14.872], [9.739, 1.235, 18.183], [9.261, 9.927, 16.459], [7.875, 2.346, 14.908], [2.366, 6.195, 14.767], [6.868, 8.356, 17.785], [10.83, 8.7, 16.482], [9.701, 1.523, 14.645], [6.19, 5.059, 11.328], [0.863, 4.915, 14.922], [4.031, 4.778, 18.241], [5.246, 8.27, 14.601], [1.623, 8.346, 17.993], [4.223, 9.764, 16.687], [4.092, 5.116, 14.71], [9.004, 3.086, 16.486]]}, "run_times": ["melt and quench of 2 cells with the learned potential PET-MAD, 64 runs (169 atoms): 3,470 to 7,090 s each on 4 vCPUs (AMD EPYC, Intel Xeon).", "r²SCAN relaxation, 128 runs (169 atoms): 114 to 1,054 s each on 16 vCPUs (AMD EPYC, Intel Xeon).", "HSE06 single point, 4 runs (169 atoms): 475 to 845 s each on 16 vCPUs (AMD EPYC, Intel Xeon)."]}